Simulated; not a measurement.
{"formula": "RbMnTe2", "space_group": "I-4m2", "property": "orbital make-up of the electronic states", "method": {"name": "r²SCAN+rVV10, with Löwdin's projections of the states", "program": "our DFT code", "known_error": "In our tests on 61 crystals, our DFT code and VASP agreed within 0.05 eV on a centre and 1 point on a share nine times in ten, but another choice of orbitals often changes a share by 10 to 60% of itself, and typically moves a centre by 0.1 eV, or by 0.3 for an early metal's d and 0.7 for a metal's p."}, "notes": ["Our DFT code projects the states on free atoms' orbitals, made orthogonal by Löwdin's method, and our own script averages over energy, so counts and shares are approximate.", "A shell's centre is the mean energy of the middle 80% of its filled states, over all its element's atoms, and its marks are the means around their 10% and 90% points. Its count includes its share of the bonds, so a formally empty shell has one too.", "Energies are from the Fermi level, and states are counted down to −12 eV, or −17 for Rb 4p, Te 5s and Te 5p. A shell may have gaps between its marks, so its centre is a mean and needn't be a level. Weight in a distant band can pull a mark far out, and the centre too.", "Densities of states are of both spins, and are converged to about 5%, except beside narrow peaks and in dips. Those at the Fermi level are averaged over about 0.1 eV, so beside a steep edge they take in its tail.", "The empty d shell of Rb isn't projected on, though those of Ca, Sr and Ba are. So the other atoms' figures take in part of that weight, and can read up to about a fifth higher than they would beside one of those three.", "The rest of the states lies in shells that aren't named, such as most elements' outer s, or in no orbital, as between the atoms. Most metals' empty p shells aren't projected on, so their neighbours' counts and shares take in part of that weight.", "These states are calculated without spin–orbit coupling, which would split Rb 4p and Te 5p.", "The remaining notes are on the crystal's structure and ground state.", "A real form can lie above another if it is made at high pressure or temperature. DFT can also misrank two forms, as r²SCAN puts rutile above anatase, and hcp Co above bcc.", "r²SCAN+rVV10 can give a metal moments that are too large, or that the real one lacks, and can choose the wrong order."], "caution": "The crystal's structure or ground state is in some doubt; see the notes after the results.", "values": {"filled_shells": {"Rb 4p": {"electrons_per_atom": 6.0, "centre_eV": -11.23, "lower_mark_eV": -11.5, "upper_mark_eV": -10.8}, "Mn 3d": {"electrons_per_atom": 5.4, "centre_eV": -3.17, "lower_mark_eV": -3.9, "upper_mark_eV": -1.3}, "Te 5s": {"electrons_per_atom": 1.8, "centre_eV": -10.43, "lower_mark_eV": -11.3, "upper_mark_eV": -9.3}, "Te 5p": {"electrons_per_atom": 4.9, "centre_eV": -1.86, "lower_mark_eV": -3.6, "upper_mark_eV": -0.5}}, "states_at_the_fermi_level_per_eV_per_atom": 0.38, "mean_states_per_eV_per_atom_in_ranges_from_the_fermi_level": {"−1.5 to 0 eV": 0.81, "−0.3 to 0 eV": 0.48, "0 to 0.3 eV": 0.32, "0 to 1.5 eV": 0.17}, "shares_at_the_fermi_level_percent": {"Te 5p": 82, "Mn 3d": 13, "Te 5s": 1, "the rest": 4}, "states_at_the_fermi_level_per_eV_per_atom_of_its_element": {"Mn 3d": 0.19, "Te 5s": 0.006, "Te 5p": 0.62}}, "structure": {"cell": {"a": 4.304, "c": 14.893}, "sites": [["Rb", "2a", 0, 0, 0], ["Mn", "2c", 0, 0.5, 0.25], ["Te", "4e", 0, 0, 0.3542]], "relaxed_in": "r²SCAN+rVV10", "starting_structure": "a calculated one from the Materials Project"}, "ground_state": {"method": "r²SCAN+rVV10", "program": "our DFT code", "energy_above_hull_meV_per_atom": 138, "magnetic_order": "ferromagnetic"}, "notes_on_the_results": {"notes": ["Within 1.5 eV of the Fermi level the density of states, per eV and atom and averaged over about 0.1 eV, is highest (1.10) at −0.60 eV. It stays above half of that from −1.58 to −0.28 eV, which reaches beyond those 1.5 eV. Unaveraged, it is under 0.002, as in a gap or a very light band, from about +0.83 to +1.43 eV.", "The remaining notes are on the crystal's structure and ground state.", "Another structure of this formula, one from Alexandria in space group Pnma, lies 82 meV per atom below the crystal.", "The Mn ions lie on a symmetry axis and, by a rough count from the net moment, may have their d level partly filled, and no run started from a Jahn–Teller distortion that alternates from ion to ion. So r²SCAN+rVV10 could have missed a gap that needs such a distortion, or an order of the orbitals or charges."]}, "run_times": {"this_property": ["Our DFT code, r²SCAN+rVV10 single point with density of states (4 atoms, 9×9×9 k-mesh, 16×16×16 k-mesh for the density of states, spin-polarised): 43 s on 16 vCPUs (AMD EPYC)."]}}